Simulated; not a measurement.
{"formula": "ZrO2", "space_group": "P4_2/nmc", "property": "a dopant's or impurity's charge states, levels and formation energy", "of": {"defect": "Au on Zr's site"}, "series": ["Guests on Zr's site in ZrO2 (P4_2/nmc)", "Au on Zr's site in different crystals"], "results": {"r²SCAN": {"method": {"name": "r²SCAN supercell at one k-point, searched from several starting structures in PBEsol, corrected for its size, and set against HSE06's band edges", "program": "VASP 6.6.1 for the supercells and the alignment of the band edges, and our DFT code for the host's permittivities, gap in HSE06 and competing phases, with our own scripts for the search, the relaxations and the size correction", "known_error": "As it's run here, against 33 measured levels of 4d and 5d metals on a site (21 in Si or Ge), this method was 0.18 eV off on average, or 14% of the gap (35% at worst), and mostly too high, where guessing mid-gap is 26% off. Any that it didn't find in the gap (5) count as at its edge. That passed our mark. The tests of the method as it's run here weren't blind: the calculation, and our rules for which values count, were refined after results on those cases had been seen, though nothing was fitted to them. Formation energies were checked only for 8 interstitial 3d metals in Si, and were 0.43 eV (16%) from measured ones on average, and mostly too low.", "formation_energies": "They are VASP's, and aren't shifted to our DFT code's, since no repeat in that code gave one. Only one of the host's elements is set by our DFT code's formation energy of the host. VASP's PAW files here are lighter, and on 247 binary compounds such files' formation energies differed from our DFT code's by 2% on average, but by up to 0.6 eV an ion in oxides."}, "values": {"stable_charges": null, "transition_levels": null, "formation_energy_with_fermi_level_at_valence_band_top_eV": null, "formation_energy_with_fermi_level_in_mid_gap_eV": null}}, "HSE06": {"method": {"name": "HSE06 supercell at one k-point, with the atoms relaxed from where r²SCAN left them after a search in PBEsol, and also from where the other hybrid did, and corrected for its size", "program": "Our DFT code, after the semilocal runs in VASP 6.6.1, with our own scripts for the search, the relaxations and the size correction", "known_error": "As it's run here, against 33 measured levels of 4d and 5d metals on a site (21 in Si or Ge), this method was 0.12 eV off on average, or 10% of the gap (32% at worst), and mostly too high, where guessing mid-gap is 26% off. Any that it didn't find in the gap (6) count as at its edge. That passed our mark. The tests of the method as it's run here weren't blind: the calculation, and our rules for which values count, were refined after results on those cases had been seen, though nothing was fitted to them."}, "values": {"stable_charges": null, "transition_levels": null}}, "DD-RSH-CAM": {"method": {"name": "DD-RSH-CAM supercell at one k-point, with the atoms relaxed from where r²SCAN left them after a search in PBEsol, and also from where the other hybrid did, and corrected for its size", "program": "Our DFT code, after the semilocal runs in VASP 6.6.1, with our own scripts for the search, the relaxations and the size correction", "known_error": "As it's run here, against 31 measured levels of 4d and 5d metals on a site (21 in Si or Ge), this method was 0.17 eV off on average, or 13% of the gap (32% at worst), and mostly too high, where guessing mid-gap is 25% off. Any that it didn't find in the gap (6) count as at its edge. That passed our mark. It gave no value for 2 more. The tests of the method as it's run here weren't blind: the calculation, and our rules for which values count, were refined after results on those cases had been seen, though nothing was fitted to them."}, "values": {"stable_charges": null, "transition_levels": null}}}, "explaining_quantities": {"about": "These are for the first supercell, and the charges that came out stable, except those whose energy is only an estimate. Each functional relaxes from the last one's structure, and stops once it's predicted to gain under 8 meV more (16 in r²SCAN, after its first step), so distances may be a few hundredths of an Å off its own minimum, or still the last one's. One k-point can split bonds that should be equal, by as much as 6% for a soft centre in a narrow gap, and so a splitting of that size doesn't show a real distortion. A guest's move off its site may be false too. Orbitals are Kohn–Sham ones at the supercell's one k-point, which misses the band edges, and count from that functional's own valence-band top with no correction for the cell's charge, so they aren't transition levels. The nearest atoms needn't all be bonded.", "host_band_edges_on_r²SCAN's_structure_with_the_mean_potentials_aligned": {"r²SCAN": {"valence_band_top_eV": 0.0, "conduction_band_bottom_eV": 4.59}, "HSE06": {"valence_band_top_eV": -0.72, "conduction_band_bottom_eV": 4.99}}, "r²SCAN": {"moments_and_shares": "within VASP's atomic spheres", "nearest_atoms_of_the_replaced_atom_Å": {"O": [2.08, 2.08, 2.08, 2.08, 2.39, 2.39, 2.39, 2.39]}, "by_charge": {"+3": {"is_settled": false, "nearest_atoms_Å": {"O": [1.94, 1.96, 2.02, 2.03, 2.03, 2.03, 2.79, 2.9]}, "guest_off_its_site_Å": 0.28, "largest_move_of_a_host_atom_Å": 1.36, "the_cell's_moment_μB": 0, "highest_filled_orbital": {"eV": 0.07, "percent_on_the_guest": 1}, "lowest_empty_orbital": {"eV": 2.23, "percent_on_the_guest": 40}}, "+1": {"is_settled": false, "no_atom_moved_in_this_functional": true, "nearest_atoms_Å": {"O": [1.99, 1.99, 2.02, 2.02, 2.04, 2.05, 3.0, 3.01]}, "guest_off_its_site_Å": 0.4, "largest_move_of_a_host_atom_Å": 0.37, "the_cell's_moment_μB": 0, "highest_filled_orbital": {"eV": 0.07, "percent_on_the_guest": 8}, "lowest_empty_orbital": {"eV": 2.16, "percent_on_the_guest": 41}}, "-1": {"is_settled": false, "no_atom_moved_in_this_functional": true, "nearest_atoms_Å": {"O": [1.98, 2.0, 2.01, 2.01, 2.61, 2.62, 2.99, 3.01]}, "guest_off_its_site_Å": 0.44, "largest_move_of_a_host_atom_Å": 0.51, "the_cell's_moment_μB": 0, "highest_filled_orbital": {"eV": 0.72, "percent_on_the_guest": 43}, "lowest_empty_orbital": {"eV": 3.08, "percent_on_the_guest": 48}}, "-2": {"is_settled": false, "nearest_atoms_Å": {"O": [2.14, 2.19, 2.21, 2.22, 2.45, 2.65, 2.75, 2.76]}, "guest_off_its_site_Å": 0.21, "largest_move_of_a_host_atom_Å": 0.35, "the_cell's_moment_μB": 1, "moment_on_the_guest_μB": 0.54, "highest_filled_orbital": {"eV": 1.64, "percent_on_the_guest": 50}, "lowest_empty_orbital": {"eV": 2.67, "percent_on_the_guest": 59}}, "-3": {"is_settled": false, "no_atom_moved_in_this_functional": true, "nearest_atoms_Å": {"O": [2.34, 2.34, 2.35, 2.35, 2.63, 2.64, 2.64, 2.64]}, "guest_off_its_site_Å": 0.01, "largest_move_of_a_host_atom_Å": 0.28, "the_cell's_moment_μB": 0, "highest_filled_orbital": {"eV": 2.18, "percent_on_the_guest": 72}, "lowest_empty_orbital": {"eV": 4.74, "percent_on_the_guest": 0}}}}, "HSE06": {"moments_and_shares": "Hirshfeld's and Voronoi's, in our DFT code", "nearest_atoms_of_the_replaced_atom_Å": {"O": [2.07, 2.07, 2.07, 2.07, 2.4, 2.4, 2.4, 2.4]}, "by_charge": {"+3": {"is_settled": false, "nearest_atoms_Å": {"O": [1.92, 1.95, 2.0, 2.0, 2.01, 2.01, 2.78, 2.94]}, "guest_off_its_site_Å": 0.29, "largest_move_of_a_host_atom_Å": 1.35, "the_cell's_moment_μB": 0, "highest_filled_orbital": {"eV": 0.05, "percent_on_the_guest": 1}, "lowest_empty_orbital": {"eV": 3.56}}, "+1": {"is_settled": false, "nearest_atoms_Å": {"O": [1.96, 1.97, 1.99, 1.99, 2.02, 2.02, 3.04, 3.04]}, "guest_off_its_site_Å": 0.42, "largest_move_of_a_host_atom_Å": 0.38, "the_cell's_moment_μB": 0, "highest_filled_orbital": {"eV": 0.05, "percent_on_the_guest": 5}, "lowest_empty_orbital": {"eV": 3.49, "percent_on_the_guest": 36}}, "-1": {"is_settled": false, "nearest_atoms_Å": {"O": [1.96, 1.98, 1.99, 2.0, 2.59, 2.66, 3.01, 3.03]}, "guest_off_its_site_Å": 0.46, "largest_move_of_a_host_atom_Å": 0.5, "the_cell's_moment_μB": 0, "highest_filled_orbital": {"eV": 0.64, "percent_on_the_guest": 33}, "lowest_empty_orbital": {"eV": 4.44, "percent_on_the_guest": 40}}, "-3": {"is_settled": false, "nearest_atoms_Å": {"O": [2.37, 2.37, 2.37, 2.37, 2.64, 2.64, 2.64, 2.64]}, "guest_off_its_site_Å": 0.0, "largest_move_of_a_host_atom_Å": 0.32, "the_cell's_moment_μB": 0, "highest_filled_orbital": {"eV": 1.96, "percent_on_the_guest": 62}, "lowest_empty_orbital": {"eV": 5.87, "percent_on_the_guest": 0}}}}, "DD-RSH-CAM": {"moments_and_shares": "Hirshfeld's and Voronoi's, in our DFT code", "nearest_atoms_of_the_replaced_atom_Å": {"O": [2.06, 2.06, 2.06, 2.06, 2.41, 2.41, 2.41, 2.41]}, "by_charge": {"+3": {"is_settled": false, "nearest_atoms_Å": {"O": [1.91, 1.96, 2.0, 2.0, 2.0, 2.01, 2.78, 2.95]}, "guest_off_its_site_Å": 0.3, "largest_move_of_a_host_atom_Å": 1.34, "the_cell's_moment_μB": 0, "highest_filled_orbital": {"eV": 0.06, "percent_on_the_guest": 1}, "lowest_empty_orbital": {"eV": 4.5, "percent_on_the_guest": 34}}, "-1": {"is_settled": false, "nearest_atoms_Å": {"O": [1.96, 1.97, 1.99, 2.0, 2.57, 2.69, 3.03, 3.04]}, "guest_off_its_site_Å": 0.47, "largest_move_of_a_host_atom_Å": 0.49, "the_cell's_moment_μB": 0, "highest_filled_orbital": {"eV": 0.59}, "lowest_empty_orbital": {"eV": 5.4, "percent_on_the_guest": 40}}, "-2": {"is_settled": false, "nearest_atoms_Å": {"O": [2.15, 2.2, 2.21, 2.22, 2.49, 2.62, 2.78, 2.79]}, "guest_off_its_site_Å": 0.23, "largest_move_of_a_host_atom_Å": 0.35, "the_cell's_moment_μB": 1, "moment_on_the_guest_μB": 0.59, "highest_filled_orbital": {"eV": 1.28, "percent_on_the_guest": 36}, "lowest_empty_orbital": {"eV": 4.86, "percent_on_the_guest": 55}}, "-3": {"is_settled": false, "nearest_atoms_Å": {"O": [2.39, 2.39, 2.39, 2.39, 2.63, 2.63, 2.63, 2.63]}, "guest_off_its_site_Å": 0.0, "largest_move_of_a_host_atom_Å": 0.34, "the_cell's_moment_μB": 0, "highest_filled_orbital": {"eV": 1.77, "percent_on_the_guest": 59}, "lowest_empty_orbital": {"eV": 6.78, "percent_on_the_guest": 0}}}}}, "structure": {"host": {"relaxed_in": "r²SCAN", "relaxed_by": "our DFT code", "origin_choice": 2, "cell": {"a": 3.601, "c": 5.227}, "sites": [["Zr", "2a", 0.75, 0.25, 0.75], ["O", "4d", 0.25, 0.25, 0.0532]], "starting_structure": "a calculated one from the Materials Project"}, "defect_in_r²SCAN": {"supercell_vectors_Å": [[3.601, 7.202, -5.227], [3.601, 7.202, 5.227], [7.202, -3.601, -5.227]], "the_16_nearest_atoms_from_the_guest_by_charge_Å": {"+3, not settled": [["O", 1.78, 0.02, -0.77], ["O", -1.87, 0.02, 0.6], ["O", -0.15, -1.52, -1.33], ["O", -0.18, 1.55, -1.29], ["O", 0.13, -1.62, 1.22], ["O", 0.09, 1.59, 1.26], ["O", -1.91, 0.02, 2.04], ["O", 2.13, -0.02, 1.96], ["Zr", 1.8, -1.76, -2.34], ["Zr", 1.76, 1.79, -2.39], ["Zr", -0.15, 3.56, 0.28], ["Zr", 3.6, 0.05, 0.33], ["Zr", -0.04, -3.62, 0.28], ["Zr", -1.92, -1.9, -2.48], ["Zr", -1.96, 1.89, -2.46], ["O", -1.8, 0.0, -3.26]], "+1, not settled": [["O", 0.04, 1.92, 0.52], ["O", -0.04, -1.92, 0.52], ["O", -1.57, 0.0, 1.27], ["O", 1.57, 0.0, 1.27], ["O", 1.58, 0.01, -1.3], ["O", -1.58, 0.0, -1.3], ["O", 0.01, 2.14, -2.11], ["O", -0.02, -2.14, -2.11], ["Zr", 1.79, 1.91, 2.21], ["Zr", -1.79, -1.92, 2.21], ["Zr", -1.85, 1.87, 2.28], ["Zr", 1.85, -1.87, 2.28], ["Zr", 3.59, 0.02, -0.43], ["Zr", -3.59, -0.02, -0.43], ["O", -0.01, 1.72, 3.2], ["O", 0.01, -1.72, 3.2]], "-1, not settled": [["O", -0.27, -1.91, 0.45], ["O", -0.08, 1.92, 0.54], ["O", 1.68, -0.02, 1.1], ["O", -1.59, 0.02, -1.23], ["O", -2.21, 0.01, 1.4], ["O", 1.98, 0.02, -1.72], ["O", 0.13, 2.1, -2.13], ["O", 0.07, -2.09, -2.17], ["Zr", -1.75, -1.85, 2.17], ["Zr", 1.84, 1.86, 2.15], ["Zr", -1.82, 1.84, 2.2], ["O", 0.1, -1.67, 3.08], ["Zr", 1.99, -1.83, 2.25], ["Zr", -3.5, 0.02, -0.37], ["O", 0.02, 1.69, 3.14], ["Zr", 3.6, 0.0, -0.51]], "-2, not settled": [["O", -0.01, 1.76, 1.21], ["O", 0.01, -1.75, -1.32], ["O", -1.98, 0.1, -0.96], ["O", 2.0, 0.14, -0.96], ["O", 0.03, -1.94, 1.5], ["O", 0.0, 2.16, -1.52], ["O", 2.03, -0.01, 1.86], ["O", -2.03, 0.01, 1.86], ["Zr", 1.82, -1.71, -2.4], ["Zr", -1.82, -1.79, -2.41], ["Zr", -0.03, -3.52, 0.24], ["Zr", -1.82, 1.8, -2.44], ["Zr", 1.83, 1.86, -2.41], ["Zr", 0.01, 3.56, 0.19], ["Zr", -3.58, 0.06, 0.27], ["Zr", 3.6, 0.0, 0.27]], "-3, not settled": [["O", -1.99, -0.03, -1.24], ["O", 1.99, 0.05, -1.23], ["O", 0.04, -1.99, 1.24], ["O", -0.04, 1.99, 1.24], ["O", 0.0, -2.03, -1.67], ["O", 2.03, 0.0, 1.68], ["O", -2.04, 0.01, 1.68], ["O", 0.0, 2.04, -1.67], ["Zr", -0.05, -3.54, -0.04], ["Zr", 3.54, -0.04, 0.04], ["Zr", -3.55, 0.05, 0.04], ["Zr", 0.04, 3.55, -0.03], ["Zr", 1.79, -1.71, -2.64], ["Zr", -1.72, -1.78, 2.65], ["Zr", -1.79, 1.72, -2.64], ["Zr", 1.71, 1.79, 2.65]]}}}, "notes": {"on all the methods": ["Charges from +3 to −3 were calculated, in a supercell of 60 atoms whose images lie 9.6 Å apart. There, at one mean-value k-point, away from Γ, VASP relaxed 30 defect structures with PBEsol, and then, with r²SCAN, the best at each charge that the defect held. A relaxation stops, often at its first step in the second functional, once it is predicted to gain under 4 meV more in the first or 8 meV in the second (16 after its first step), and that gain is counted. One that runs out of steps may have up to 50 meV left. The size correction (after Kumagai and Oba) uses a static permittivity of 18 to 76 by axis.", "No charge more positive than +3 was calculated, though it may reach one, so a level may be missing, and the formation energy too high.", "Only the nearest neighbours are listed, so longer bonds may be left out.", "Every value leaves out spin–orbit coupling, which in r²SCAN hardly changes the host's gap. It is strong in the 5d shell of Au, so any level or spin that involves that shell is less sure.", "The host was relaxed with its symmetry kept. On a coarser k-mesh that both codes took, VASP's gap with the supercell's PAW files differs from our DFT code's in HSE06 by +0.002 eV (+0.0%), and in DD-RSH-CAM by +0.007 eV (+0.1%).", "DD-RSH-CAM's share of exact exchange comes from the electronic permittivity in r²SCAN, and wasn't made self-consistent. Fitted to the screening in the random-phase approximation on r²SCAN's bands, its inverse range is 1.49 Å⁻¹.", "The search can miss a lower structure. In the quickest 59 settled defects of a random sample, twelve further random starting structures at each charge that they held lowered the least energy at some Fermi level by over 0.1 eV in 8, in r²SCAN's first supercell, and by up to 1.3 eV (26% of that gap). This record's search had no such random structures.", "To scale any error here, 0.1 eV is 1.8% of this crystal's gap in HSE06. The tests and other runs of ours that the methods' notes cite mostly used earlier builds of the programs."], "on r²SCAN": ["The band edges are HSE06's, by our DFT code, 5.7 eV apart, with the top placed by VASP. Aligned by the mean electrostatic potential, HSE06's valence-band top lies 0.72 eV below r²SCAN's, and its conduction-band bottom 0.40 eV above r²SCAN's, whose gap is 4.59 eV with the supercell's settings. Unless it is said below, a deep level stays put while those edges move, so its depth changes by that edge's shift.", "The defect's levels aren't settled, since at a charge of −3 a rearrangement reached the far half of the cell. Started from the same rearrangement, the perfect supercell gains nothing that matters in PBEsol, so the rearrangement is the defect's own, and reaches too far for this cell.", "The study goes on without counting those runs of the defect, so none of the numbers below is settled. As the Fermi level rises through the gap, the defect's charge goes from +3 to +1, then −1, then −2, then −3. (+3/+1) lies 1.60 eV above the valence-band top and 4.11 eV below the conduction-band bottom. It takes more than one electron at once (negative U), and there the charge +2 lies 0.70 eV higher. (+1/−1) lies 2.08 eV above the valence-band top and 3.62 eV below the conduction-band bottom. It takes more than one electron at once (negative U), and there the charge 0 lies 0.13 eV higher. (−1/−2) lies 3.08 eV above the valence-band top and 2.63 eV below the conduction-band bottom. (−2/−3) lies 3.26 eV above the valence-band top and 2.45 eV below the conduction-band bottom.", "At a charge of −1, it has 4 O at 1.98 to 2.01 Å, where Zr had 8 O at 2.07 to 2.40 Å (of which 4 O are now 2.61 to 3.01 Å away), and lies 0.4 Å off the site. At a charge of −2, with one unpaired electron and 57% of the atoms' spin on one Au, it has 5 O at 2.14 to 2.45 Å, where Zr had 8 O at 2.07 to 2.40 Å (of which 3 O are now 2.65 to 2.76 Å away). At a charge of +1, it has 6 O at 1.99 to 2.05 Å, where Zr had 8 O at 2.07 to 2.40 Å (of which 2 O are now 3.01 Å away), and lies 0.4 Å off the site. At a charge of −3, it has 8 O at 2.34 to 2.64 Å, where Zr had 8 O at 2.07 to 2.40 Å. At a charge of +3, it has 6 O at 1.94 to 2.03 Å, where Zr had 8 O at 2.07 to 2.40 Å (of which 2 O are now 2.79 to 2.90 Å away), and lies 0.3 Å off the site, and one O atom has moved 1.4 Å off its site, and two O have formed a bond of 1.44 Å.", "Formation energy, not settled: 3.38 eV with the Fermi level in mid-gap (−1.14 eV at the valence-band top and −4.55 eV at the conduction-band bottom), under the conditions of growth that favour the defect most, with chemical potentials, counted from the elements at 0 K, of 0.00 eV for Au and −8.96 eV for Zr, in equilibrium with elemental Au and O₂ gas at 1000 K and 1 bar. Where the energy is below zero, the defect would form until it had moved the Fermi level.", "At a charge of −2 the defect can capture a hole from the valence-band top, which frees 3.08 eV. Its luminescence isn't settled, since its levels aren't, so these numbers are only for information. The atoms then move, by 5.2 amu^½ Å in mass-weighted distance, and give 1.27 eV to phonons, so the emission peaks at 1.81 eV. Of that relaxation, 0.33 eV is the correction for the cell's size, mostly for the ions' polarisation beyond it. The motion and its forces are only those within the cell. By the forces that set off that motion, the phonons' mean energy is 48 meV, and so the Huang–Rhys factor is 26. That makes the band 0.58 eV wide at half its height in the cold, and 0.68 eV at 300 K. The two states' parabolas cross 0.65 eV up, which is the classical barrier to capture without light. Any error in HSE06's gap passes into these energies.", "At a charge of −3 at least one starting structure didn't settle, or moved atoms too far out for this cell, and is left out. Where Au has a partly filled d or f shell, its levels are less sure, since r²SCAN misplaces such a shell.", "These further numbers aren't settled. Another state at a charge of −3 isn't counted, since a rearrangement reached the far half of the cell. If it is counted, then by r²SCAN's own states, at +3, +2, +1, 0, −1, −2 and −3, (−1/−3) lies 2.74 eV below the conduction-band bottom.", "The chemical potentials rest on energies at 0 K in r²SCAN, by our DFT code, of the elements, the host and any competing phases, each relaxed within its symmetry and searched for lower magnetic states in small cells. Those phases were picked from lists of known and predicted crystals by earlier calculations and learned potentials' estimates, so one may have been missed. Unmeasured cells that seem to be only the host with a little of the guest weren't counted."], "on HSE06": ["The defect's levels aren't settled, since at a charge of −3 a rearrangement reached the far half of the cell. Started from the same rearrangement, the perfect supercell gains nothing that matters in PBEsol, so the rearrangement is the defect's own, and reaches too far for this cell. The study goes on without counting those runs of the defect, so none of the numbers below is settled.", "Our DFT code then relaxed the perfect cell and nine of the defect's structures in HSE06, on the same lattice. The perfect cell's atoms moved by up to 0.02 Å, which gained 0.02 eV, and the defect's structures were given the same moves beforehand. The valence-band top and the gap of 5.71 eV are HSE06's by our DFT code for the crystal's own cell, whose atoms were relaxed likewise, but on a k-mesh and with its symmetry kept. That hardly changed the gap.", "At each structure's end our DFT code searched for a lower electronic state, with the net spin free. The atoms were held in that search, so it can miss a state that is lower only once they have moved. For the states that count it found none more than 0.03 eV lower.", "At a charge of +2 the defect was also relaxed from the structure and spin that it has in DD-RSH-CAM, which gave no clearly lower state that it holds tightly.", "As the Fermi level rises through the gap, the defect's charge goes from +3 to +1, then −1, then −3. (+3/+1) lies 1.72 eV above the valence-band top and 3.99 eV below the conduction-band bottom. It takes more than one electron at once (negative U), and there the charge +2 lies 0.40 eV higher. (+1/−1) lies 1.89 eV above the valence-band top and 3.82 eV below the conduction-band bottom. It takes more than one electron at once (negative U), and there the charge 0 lies 0.25 eV higher. (−1/−3) lies 3.07 eV above the valence-band top and 2.64 eV below the conduction-band bottom. It takes more than one electron at once, but there the charge −2 lies 0.01 eV higher, so near that a negative U isn't shown.", "Counting from the valence-band top, the study from r²SCAN's energies, in the same gap, has (+3/+1) at 1.60 eV; (+1/−1) at 2.08 eV; (−1/−2) at 3.08 eV; (−2/−3) at 3.26 eV.", "At a charge of −1, it has 5 O at 1.96 to 2.59 Å, where Zr had 8 O at 2.07 to 2.41 Å (of which 3 O are now 2.66 to 3.03 Å away), and lies 0.5 Å off the site. At a charge of +1, it has 6 O at 1.96 to 2.02 Å, where Zr had 8 O at 2.07 to 2.41 Å (of which 2 O are now 3.04 Å away), and lies 0.4 Å off the site. At a charge of −3, it has 8 O at 2.37 to 2.64 Å, where Zr had 8 O at 2.07 to 2.41 Å. At a charge of +3, it has 6 O at 1.92 to 2.01 Å, where Zr had 8 O at 2.07 to 2.41 Å (of which 2 O are now 2.78 to 2.94 Å away), and lies 0.3 Å off the site, and one O atom has moved 1.3 Å off its site, and two O have formed a bond of 1.41 Å.", "The defect's own relaxation in HSE06 gained 0.07 eV at +3, 0.20 eV at +2, 0.06 eV at +1, 0.02 eV at 0, 0.02 eV at −1, 0.01 eV at −2 and 0.03 eV at −3.", "At a charge of −3 the defect can capture a hole from the valence-band top, which frees 3.06 eV. Its luminescence isn't settled, since its levels aren't, so these numbers are only for information. The atoms then move, by 4.8 amu^½ Å in mass-weighted distance, and give 1.32 eV to phonons, so the emission peaks at 1.74 eV. Of that relaxation, 0.39 eV is the correction for the cell's size, mostly for the ions' polarisation beyond it. The motion and its forces are only those within the cell. By the forces that set off that motion, the phonons' mean energy is 45 meV, and so the Huang–Rhys factor is 30. That makes the band 0.57 eV wide at half its height in the cold, and 0.68 eV at 300 K. The two states' parabolas cross 0.58 eV up, which is the classical barrier to capture without light. Any error in HSE06's gap passes into these energies. This capture is at the level (−2/−3), 3.06 eV above the valence-band top and 2.64 eV below the conduction-band bottom. That isn't among the levels above, since the state at a charge of −2 misses being stable by 0.01 eV where it comes nearest. In that state, with one unpaired electron and 57% of the atoms' spin on one Au, it has 5 O at 2.14 to 2.46 Å, where Zr had 8 O at 2.07 to 2.41 Å (of which 3 O are now 2.64 to 2.78 Å away).", "At a charge of −3 at least one starting structure didn't settle, or moved atoms too far out for this cell, and is left out. Where Au has a partly filled d or f shell, its levels are less sure, since its starting structures and spins come from semilocal functionals, and a hybrid too can misplace such a shell.", "These further numbers aren't settled. Another state at a charge of −3 isn't counted, since a rearrangement reached the far half of the cell before the hybrid's own relaxation. If it is counted, then by HSE06's own states, at +3, +2, +1, 0, −1, −2 and −3, (−1/−3) lies 2.85 eV above the valence-band top."], "on DD-RSH-CAM": ["The defect's levels aren't settled, since at a charge of −3 a rearrangement reached the far half of the cell. Started from the same rearrangement, the perfect supercell gains nothing that matters in PBEsol, so the rearrangement is the defect's own, and reaches too far for this cell. The study goes on without counting those runs of the defect, so none of the numbers below is settled.", "Our DFT code then relaxed the perfect cell and nine of the defect's structures in DD-RSH-CAM, on the same lattice. The perfect cell's atoms moved by up to 0.03 Å, which gained 0.08 eV, and the defect's structures were given the same moves beforehand. The valence-band top and the gap of 6.64 eV are DD-RSH-CAM's by our DFT code for the crystal's own cell, whose atoms were relaxed likewise, but on a k-mesh and with its symmetry kept. That widened the gap by 0.03 eV. DD-RSH-CAM's share of exact exchange falls from 100% at short range to 20% at long range, which is the inverse of the crystal's electronic permittivity, and is half way between at 0.3 Å. Where a band edge is made of d levels whose shell isn't full, DD-RSH-CAM's gap can be far too wide: by 1 to 3 eV in the monoxides from MnO to NiO (Liu et al., 2020, J. Phys.: Condens. Matter 32, 015502). In our tests it is 0.7 eV too wide in TiO₂, whose shell is empty, and in LiCoO₂, whose cobalt has no moment, it is 6.5 eV where HSE06 gives 4.2.", "At each structure's end our DFT code searched for a lower electronic state, with the net spin free. The atoms were held in that search, so it can miss a state that is lower only once they have moved. For the states that count it found none more than 0.03 eV lower.", "At a charge of +2 the defect was also relaxed from the structure and spin that it has in HSE06, which gave no clearly lower state that it holds tightly.", "As the Fermi level rises through the gap, the defect's charge goes from +3 to −1, then −2, then −3. (+3/−1) lies 2.32 eV above the valence-band top and 4.32 eV below the conduction-band bottom. It takes more than one electron at once (negative U), and there the charge +2 lies 0.15 eV higher, +1 lies 0.06 eV higher and 0 lies 0.25 eV higher. (−1/−2) lies 3.40 eV above the valence-band top and 3.24 eV below the conduction-band bottom. (−2/−3) lies 3.42 eV above the valence-band top and 3.22 eV below the conduction-band bottom.", "Counting from the valence-band top, the study from r²SCAN's energies, in HSE06's gap of 5.7 eV, has (+3/+1) at 1.60 eV; (+1/−1) at 2.08 eV; (−1/−2) at 3.08 eV; (−2/−3) at 3.26 eV. That puts (+3/+1) 4.11 eV, (+1/−1) 3.62 eV, (−1/−2) 2.63 eV and (−2/−3) 2.45 eV below HSE06's conduction-band bottom.", "At a charge of −1, it has 5 O at 1.96 to 2.57 Å, where Zr had 8 O at 2.06 to 2.42 Å (of which 3 O are now 2.69 to 3.04 Å away), and lies 0.5 Å off the site. At a charge of −2, with one unpaired electron and 58% of the atoms' spin on one Au, it has 6 O at 2.15 to 2.62 Å, where Zr had 8 O at 2.06 to 2.42 Å (of which 2 O are now 2.79 Å away). At a charge of −3, it has 8 O at 2.39 to 2.63 Å, where Zr had 8 O at 2.06 to 2.42 Å. At a charge of +3, it has 6 O at 1.91 to 2.01 Å, where Zr had 8 O at 2.06 to 2.42 Å (of which 2 O are now 2.78 to 2.95 Å away), and lies 0.3 Å off the site, and one O atom has moved 1.3 Å off its site, and two O have formed a bond of 1.39 Å.", "The defect's own relaxation in DD-RSH-CAM gained 0.13 eV at +3, 0.33 eV at +2, 0.15 eV at +1, 0.06 eV at 0, 0.05 eV at −1, 0.03 eV at −2 and 0.08 eV at −3.", "At a charge of −2 the defect can capture a hole from the valence-band top, which frees 3.40 eV. Its luminescence isn't settled, since its levels aren't, so these numbers are only for information. The atoms then move, by 5.3 amu^½ Å in mass-weighted distance, and give 1.73 eV to phonons, so the emission peaks at 1.67 eV. Of that relaxation, 0.34 eV is the correction for the cell's size, mostly for the ions' polarisation beyond it. The motion and its forces are only those within the cell. By the forces that set off that motion, the phonons' mean energy is 49 meV, and so the Huang–Rhys factor is 35. That makes the band 0.69 eV wide at half its height in the cold, and 0.80 eV at 300 K. The two states' parabolas cross 0.40 eV up, which is the classical barrier to capture without light. Any error in DD-RSH-CAM's gap passes into these energies.", "At a charge of −3 at least one starting structure didn't settle, or moved atoms too far out for this cell, and is left out. Where Au has a partly filled d or f shell, its levels are less sure, since its starting structures and spins come from semilocal functionals, and a hybrid too can misplace such a shell.", "These further numbers aren't settled. Another state at a charge of −3 isn't counted, since a rearrangement reached the far half of the cell before the hybrid's own relaxation. If it is counted, then by DD-RSH-CAM's own states, at +3, +2, +1, 0, −1, −2 and −3, (−1/−3) lies 3.28 eV above the valence-band top."]}, "run_times": ["HSE06 single point, with a search for lower states, in our DFT code (60 atoms): 186 s on 8 vCPUs (AMD EPYC).", "HSE06 relaxation, with a search for lower states, in our DFT code, 9 runs (60 atoms): 112 to 1,666 s each on 8 vCPUs (AMD EPYC, Intel Xeon).", "HSE06 band edges of the host in our DFT code (6 atoms): 7 s on 16 vCPUs (AMD EPYC).", "HSE06 relaxation of the host's own cell in our DFT code (6 atoms): 18 s on 8 vCPUs (AMD EPYC).", "HSE06 band edges of the host in our DFT code (6 atoms): 16 s on 8 vCPUs (AMD EPYC).", "DD-RSH-CAM single point, with a search for lower states, in our DFT code (60 atoms): 276 s on 8 vCPUs (AMD EPYC).", "DD-RSH-CAM relaxation, with a search for lower states, in our DFT code, 10 runs (60 atoms): 160 to 1,161 s each on 8 vCPUs (AMD EPYC, Intel Xeon).", "DD-RSH-CAM band edges of the host in our DFT code (6 atoms): 8 s on 16 vCPUs (AMD EPYC).", "DD-RSH-CAM relaxation of the host's own cell in our DFT code (6 atoms): 31 s on 8 vCPUs (Intel Xeon).", "DD-RSH-CAM band edges of the host in our DFT code (6 atoms): 13 s on 8 vCPUs (AMD EPYC).", "DD-RSH-CAM relaxation, with a search for lower states, in our DFT code, 2 runs (60 atoms): 16 to 34 s each on one H200.", "HSE06 relaxation, with a search for lower states, in our DFT code (60 atoms): 22 s on one H200.", "HSE06 single point, with a search for lower states, in our DFT code (60 atoms): 16 s on one H200.", "DD-RSH-CAM single point, with a search for lower states, in our DFT code (60 atoms): 17 s on one H200."]}